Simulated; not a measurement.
{"formula": "PbTeO3", "space_group": "P4_1", "property": "point defect", "of": {"defect": "interstitial Pb"}, "method": {"name": "DD-RSH-CAM supercell at one k-point, with the atoms held where r²SCAN left them after a search in PBEsol, and corrected for its size", "program": "VASP 6.6.1, with our DFT code for the band gap and the permittivities, and pydefect 0.10.1 for the correction"}, "notes": ["Charges from +4 to −2 were calculated, in a supercell of 80 atoms whose images lie 10.7 Å apart. There, at one mean-value k-point, away from Γ, VASP relaxed 18 defect structures with PBEsol, and then, with r²SCAN, the best at each charge that the defect held. A relaxation stops, often at its first step in the second functional, once it is predicted to gain under 4 meV more in the first or 8 meV in the second, and that gain is counted. One that runs out of steps may have up to 50 meV left. The size correction (after Kumagai and Oba) uses a static permittivity of 22 to 28 by axis.", "VASP then ran DD-RSH-CAM on seven of the defect's structures and on the perfect cell, with the atoms held. Those are the states that were stable in r²SCAN or might become so, and the hybrid hasn't tested any other charge. The valence-band top is the perfect cell's highest level, moved by r²SCAN's step from its k-point to the true top, and the gap of 4.6 eV is DD-RSH-CAM's by our DFT code. These values leave out spin–orbit coupling, which narrows the ground state's gap by 0.19 eV. DD-RSH-CAM's share of exact exchange falls from 100% at short range to 20% at long range, which is the inverse of the crystal's electronic permittivity, and is half way between at 0.4 Å.", "Each charge's spin was chosen at a k-point that splits degenerate levels, and in PBEsol unless another came close there, so a higher one may be the true one. Only its likeliest places were calculated, so a lower one may have been missed. Only the nearest neighbours are listed, so longer bonds may be left out.", "The remaining notes are on the crystal's structure and ground state.", "The gap in r²SCAN is typically 20 to 30% too narrow, by our tests.", "With spin–orbit coupling a gap in r²SCAN is usually too narrow, so it needn't be nearer the real one than the gap without."], "caution": "Some of these results are doubtful; see the notes after them.", "structure": {"cell": {"a": 5.363, "c": 11.998}, "sites": [["Pb", "4a", 0.2442, 0.2441, 0], ["Te", "4a", 0.2497, 0.2562, 0.4913], ["O", "4a", 0.018, 0.6143, 0.3387], ["O", "4a", 0.0634, 0.8801, 0.9521], ["O", "4a", 0.1215, 0.4773, 0.5976]], "relaxed_in": "r²SCAN", "starting_structure": "a calculated one from the Materials Project"}, "values": {"host_band_gap_eV": 4.59, "stable_charges": [4, 2, 0, -1, -2], "transition_levels": [{"charges": "+4/+2", "above_valence_band_eV": 1.6, "below_conduction_band_eV": 2.99}, {"charges": "+2/0", "above_valence_band_eV": 3.4, "below_conduction_band_eV": 1.19}, {"charges": "0/-1", "above_valence_band_eV": 3.96, "below_conduction_band_eV": 0.63}, {"charges": "-1/-2", "above_valence_band_eV": 3.97, "below_conduction_band_eV": 0.62}]}, "ground_state": {"method": "r²SCAN", "program": "our DFT code", "energy_above_hull_meV_per_atom": 0, "magnetic_order": "none"}, "notes_on_the_results": {"notes": ["As the Fermi level rises through the gap, the defect's charge goes from +4 to +2, then 0, then −1, then −2. (+4/+2) lies 1.60 eV above the valence-band top and 2.99 eV below the conduction-band bottom. It takes more than one electron at once (negative U), and there the charge +3 lies 0.35 eV higher. (+2/0) lies 3.40 eV above the valence-band top and 1.19 eV below the conduction-band bottom. It takes more than one electron at once (negative U), and there the charge +1 lies 0.13 eV higher. (0/−1) lies 3.96 eV above the valence-band top and 0.63 eV below the conduction-band bottom. (−1/−2) lies 3.97 eV above the valence-band top and 0.62 eV below the conduction-band bottom.", "Counting from the valence-band top, the study from r²SCAN's energies, in HSE06's gap of 3.8 eV, has (+4/+2) at 1.08 eV; (+2/0) at 2.85 eV; (0/−1) at 2.90 eV; (−1/−2) at 3.40 eV. That puts (+4/+2) 2.74 eV, (+2/0) 0.97 eV, (0/−1) 0.92 eV and (−1/−2) 0.42 eV below HSE06's conduction-band bottom.", "At a charge of +2, it has 4 O at 2.31 to 2.49 Å, and 2 O atoms have moved 0.7 to 0.9 Å off their sites. At a charge of 0, it has 4 O at 2.29 to 2.57 Å, and one O atom has moved 1.9 Å away from it. At a charge of +4, it has 5 O at 2.05 to 2.24 Å, and one Pb atom has moved 1.0 Å away from it. At a charge of −1, with one unpaired electron and 52% of the atoms' spin on two Pb, it has 3 O at 2.37 to 2.50 Å, and 3 O atoms have moved 0.9 to 1.2 Å off their sites. At a charge of −2, it has 3 O at 2.44 to 2.69 Å and 1 Te at 2.94 Å, and 3 O atoms have moved 1.0 to 1.1 Å off their sites.", "At a charge of 0, DD-RSH-CAM leaves a force of 1.8 eV/Å, net of any in the perfect cell, on an atom, so that state might gain up to some tenths of an eV by relaxing.", "In r²SCAN another spin lay about as low at a charge of −2. The hybrid wasn't run with that spin, so such a charge may be more stable than it seems here.", "The charge −1 is stable by only 0.01 eV, which is within this method's error, so it may not be stable at all. In the study in r²SCAN, the last electron at a charge of −2 is bound hardly more deeply, if at all, than one that traps itself in the perfect crystal, which gains 0.45 eV with its self-interaction avoided. So it may belong or pass to the host, and that charge may not be stable. In our tests on nine oxides of Zn, Cd or main-group metals, DD-RSH-CAM's gap was always wider than the measured one, by 0.7 eV on average. So this gap may be too wide, and levels may lie nearer one edge or both than is given."], "on_the_method": {"known_error": "This sort of defect wasn't checked systematically, but donors' levels deeper than 0.1 eV were 0.4 eV from measured ones on average, and anion vacancies' 0.2 eV."}}, "run_times": {"this_property": ["Our DFT code, r²SCAN DFPT permittivity and Born charges with their ground state (20 atoms, 36 k-points, further k-points of its own for the field's response): 1.7 min on 4 vCPUs (Intel Xeon Platinum 8259CL).", "Our DFT code, RPA@r²SCAN dielectric matrix at one q-point with its ground state (20 atoms, 2 k-points, 1,440 empty bands, 150 eV screening cutoff): 54 s on 16 vCPUs (Intel Xeon).", "Our DFT code, DD-RSH-CAM single point (20 atoms, 16 k-points): 61 s on 16 vCPUs (AMD EPYC).", "Our DFT code, DD-RSH-CAM's screened stand-in single point with band energies (20 atoms, 16 k-points, bands at 3 k-points): 1.7 min on 16 vCPUs (Intel Xeon).", "Our DFT code, r²SCAN single point (20 atoms, 36 k-points): 16 s on 4 vCPUs (Intel Xeon 6975P-C).", "Our DFT code, HSE06 single point with band energies (20 atoms, 16 k-points, bands at 3 k-points): 86 s on 16 vCPUs (Intel Xeon).", "Our DFT code, r²SCAN single point with band energies (20 atoms, 64 k-points, bands at 4 k-points): 12 s on 4 vCPUs (AMD EPYC 9R45).", "Our DFT code, r²SCAN DFPT Γ-point phonons, permittivity and Born charges with their ground state (20 atoms, 36 k-points, further k-points of its own for the field's response): 4.5 min on 4 vCPUs (Intel Xeon Platinum 8375C).", "pydefect, finite-size charge corrections, 29 runs: 2 to 4 s each on 4 vCPUs (AMD EPYC), summing to 79 s.", "Its runs, timed or not, include those on the perfect crystal, and the semilocal search for the defect's structures."]}}